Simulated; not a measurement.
{"formula": "SrCa3Ru4O12", "space_group": "Pm", "property": "magnetic ground state among collinear orders", "method": {"name": "r²SCAN", "program": "dft", "known_error": "On oxides and halides that come out as metals without a U in our tests, it told rightly whether a magnet has a net moment or is an antiferromagnet in 25 of 44, and gave moments to 32 of 38 that have no magnetic order. Its competing phases and elements may have used any of our builds. Put on one zero, their energies agreed within 0.13 meV per atom in nine of ten, but about one magnetic run in fifty ended in another state."}, "notes": ["The moments are spins alone, and a site's is that within a sphere whose radius is about 0.4 of its atom's shortest bond. That holds only a third to three quarters of a 4d or 5d ion's spin.", "A label such as Ru1 counts that element's sites, in the structure's order.", "Without a U, r²SCAN can turn an insulating oxide or halide with moments into a metal.", "r²SCAN can give a metal moments that are too large, or that the real one lacks, and can choose the wrong order."], "caution": "Some of these results are doubtful; see the notes after them.", "values": {"magnetic_order": "ferromagnetic", "kind_of_order_is_decided_in_this_method": true, "net_moment_μB_per_formula_unit": 8.0, "magnetisation_T": 0.4, "site_moments_μB": {"Ru1": 1.12, "Ru2": 1.13, "O1": 0.19, "O2": 0.16, "O3": 0.16, "O4": 0.15, "O5": 0.18, "O6": 0.15, "O7": 0.16, "O8": 0.16}, "spin_polarisation_at_fermi_level_percent": -100, "whole_band_gap_of_the_insulating_spin_eV": 1.3, "list_of_orders": [{"order": "parallel spins", "energy_meV_per_magnetic_atom": 0}, {"order": "spins opposed in none of the Ru1–Ru1 pairs at 3.82 Å, none of the Ru2–Ru2 pairs at 3.82 Å, none of the Ru1–Ru2 pairs at 3.87 Å, all of the Ru2–Ru2 pairs at 3.89 Å and none of the Ru1–Ru1 pairs at 5.41 Å", "energy_meV_per_magnetic_atom": 28}, {"order": "spins opposed in all of the Ru1–Ru1 pairs at 3.82 Å, all of the Ru2–Ru2 pairs at 3.82 Å, none of the Ru1–Ru2 pairs at 3.87 Å, none of the Ru2–Ru2 pairs at 3.89 Å and none of the Ru1–Ru1 pairs at 5.41 Å", "energy_meV_per_magnetic_atom": 29}, {"order": "spins opposed in all of the Ru1–Ru1 pairs at 3.82 Å, all of the Ru2–Ru2 pairs at 3.82 Å, all of the Ru1–Ru2 pairs at 3.87 Å, all of the Ru2–Ru2 pairs at 3.89 Å and none of the Ru1–Ru1 pairs at 5.41 Å", "energy_meV_per_magnetic_atom": 135}]}, "structure": {"cell": {"a": 5.409, "b": 7.715, "c": 5.54, "beta": 89.96}, "sites": [["Sr", "1a", -0.0012, 0, -0.0011], ["Ca", "1a", 0.4767, 0, 0.508], ["Ca", "1b", 0.5036, 0.5, 0.4032], ["Ca", "1b", 0.9784, 0.5, 0.8992], ["Ru", "2c", 0.49, 0.2527, 0.956], ["Ru", "2c", 0.9916, 0.2522, 0.4551], ["O", "1a", 0.5565, 0, 0.9287], ["O", "1a", 0.9018, 0, 0.4492], ["O", "1b", 0.0808, 0.5, 0.4749], ["O", "1b", 0.4006, 0.5, 0.984], ["O", "2c", 0.1984, 0.2156, 0.7448], ["O", "2c", 0.2936, 0.2074, 0.2553], ["O", "2c", 0.6952, 0.299, 0.6622], ["O", "2c", 0.7894, 0.2973, 0.1602]], "relaxed_in": "r²SCAN", "starting_structure": "a calculated one from the Materials Project"}, "ground_state": {"method": "r²SCAN", "program": "dft", "energy_above_hull_meV_per_atom": 8}, "notes_on_the_results": {"notes": ["By their coarse meshes of k-points, the list's energies can be several meV off.", "The polarisation is averaged over about 0.1 eV, and is negative since it favours the minority spin.", "The pairs that O bridges at over 140° are Ru–O–Ru at 3.82 Å (150 to 151°) and 3.88 Å (149 to 157°).", "This is the lowest state found from 33 collinear starts. The list's distances and energies, per Ru, are from rougher runs with fewer k-points, on the structure relaxed from parallel spins. With the two compared states relaxed and with the full k-points, the best other state of short period (spins opposed in none of the Ru1–Ru1 pairs at 3.82 Å, none of Ru2–Ru2 at 3.82 Å, half of Ru1–Ru2 at 3.87 Å, none of Ru2–Ru2 at 3.89 Å and all of Ru1–Ru1 at 5.41 Å) lies 49 meV per Ru higher. An order that turns over less often, as with two layers up and two down, or unevenly, as with one spin in four, lies closer to parallel spins, at +25 meV per Ru with the full k-points, but isn't counted as the best other state. At least one more order whose period is longer than the shortest in its direction lies closer too, and isn't counted either. The list leaves out further states, from +45 up.", "It is a half-metal, with its gap in the majority spin.", "The ground state leaves out spin–orbit coupling, which is strong on Ru, and can change or remove the moments, and with them the order and any gap."]}}